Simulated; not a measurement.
{"formula": "RuP2O7", "space_group": "P-1", "property": "band gap and magnetic moments under pressure", "method": {"name": "r²SCAN, from cells of slightly less and more volume with the shape and atoms relaxed, at 0 K", "program": "dft", "known_error": "In our tests of r²SCAN on nine mostly stiff crystals without moments, the gap's dE/d ln V was on average 1.0 eV from the measured one and its dE/dP 7 meV per GPa, though a soft crystal's error per GPa can be many times that, and those tests say nothing of a magnet's slopes."}, "notes": ["The remaining notes are on the crystal's structure and ground state.", "r²SCAN can choose the wrong magnetic order, or give one to a crystal that really has none."], "caution": "Some of these results are doubtful; see the notes after them.", "values": {"gap_slope_with_pressure_meV_per_GPa": 20.3, "gap_slope_with_log_volume_eV": -1.13, "least_direct_gap_slope_with_log_volume_eV": -0.8, "log_moment_slope_with_log_volume": 0.01, "hydrostatic_bulk_modulus_GPa": 55.8}, "structure": {"cell": {"a": 4.809, "b": 6.881, "c": 7.978, "alpha": 91.79, "beta": 92.15, "gamma": 107.31}, "sites": [["Ru", "1a", 0, 0, 0], ["Ru", "1h", 0.5, 0.5, 0.5], ["P", "2i", 0.0387, 0.6478, 0.2692], ["P", "2i", 0.3829, 0.7457, 0.8135], ["O", "2i", 0.116, 0.3308, 0.571], ["O", "2i", 0.13, 0.8409, 0.1734], ["O", "2i", 0.1789, 0.5234, 0.8527], ["O", "2i", 0.1992, 0.8919, 0.8295], ["O", "2i", 0.3088, 0.5796, 0.3034], ["O", "2i", 0.3703, 0.2212, 0.0546], ["O", "2i", 0.4698, 0.7427, 0.6318]], "relaxed_in": "r²SCAN", "starting_structure": "a calculated one from the Open Quantum Materials Database"}, "ground_state": {"method": "r²SCAN", "program": "dft", "energy_above_hull_meV_per_atom": 0, "band_gap_eV": 0.65, "magnetic_order": "antiferromagnetic"}, "notes_on_the_results": {"notes": ["With 2% less and more volume (steps of 0.02 in ln V), and the shape and atoms relaxed, in the same magnetic order, the pressure changes by +1.15 and −1.08 GPa, which is a bulk modulus of 55.8 GPa. Each 1% of volume changes a by 0.27%, b by 0.23% and c by 0.29%, and the angles too.", "The r²SCAN gap changes by +22 meV when squeezed and by −23 meV when stretched, so dE/d ln V is −1.13 eV and dE/dP is 20.3 meV per GPa.", "The least direct gap changes by +18 meV when squeezed and by −14 meV when stretched, so its dE/d ln V is −0.80 eV and its dE/dP is 14.3 meV per GPa.", "The integral of the spin density's size, which is 0.20 μB per atom, changes by −0.02% when squeezed and by +0.03% when stretched, so d ln m/d ln V is 0.01.", "A slope of under 1 eV in the volume is within the method's error, so even its sign is unsure.", "The remaining notes are on the crystal's structure and ground state.", "Without a U, the gap in r²SCAN of a compound with moments on an open d shell can be several times too narrow.", "The ground state leaves out spin–orbit coupling, which is strong on Ru, and can change or remove the moments, and with them the order and any gap."]}, "run_times": {"this_property": ["r²SCAN relaxation in a fixed cell, 11 runs (40 atoms, 90 k-points, spin-polarised): from 89 s (2 steps) to 2.9 min (7 steps) on 16 vCPUs (AMD EPYC), summing to 26 min.", "r²SCAN single point with band energies, 3 runs (40 atoms, 90 k-points, spin-polarised): from 73 s to 2.1 min (both of those: bands at 80 k-points) on 16 vCPUs (AMD EPYC), summing to 4.5 min.", "Together these used 8.2 vCPU-hours."]}}